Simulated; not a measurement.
{"formula": "ScNiZn3", "space_group": "Pm-3m", "property": "Bader charges", "method": {"name": "r²SCAN, with Bader's analysis of the density", "program": "our DFT code", "known_error": "In our tests on over 100 crystals, our DFT code's and VASP's mean charges of an element differed by 0.01 e in the median, and by about 0.3 e at most, in perchlorates, where our DFT code's match a calculation with all the electrons."}, "notes": ["Sites are numbered by element in the order of the structure's list, and are given only where an element's atoms differ by 0.05 e or more.", "A Bader charge is not an oxidation state: in a salt it's usually smaller, and in an alloy it also counts how the atoms share the space.", "Our own script averages the atoms' charges, and gives any maximum of the density on a bond between two like atoms of a non-metal or metalloid to those atoms.", "Electrons between the atoms, as in an electride, count as an atom's unless the density has a maximum there."], "values": {"mean_charges_e": {"Sc": 1.54, "Ni": -0.65, "Zn": -0.3}, "charges_of_unlike_sites_e": {"Zn1": -0.55, "Zn2": -0.27}, "mean_basin_volumes_Å3": {"Sc": 11.1, "Ni": 14.9, "Zn": 16.1}}, "structure": {"cell": {"a": 6.06}, "sites": [["Sc", "3c", 0, 0.5, 0.5], ["Ni", "3d", 0.5, 0, 0], ["Zn", "1b", 0.5, 0.5, 0.5], ["Zn", "8g", 0.2133, 0.2133, 0.2133]], "relaxed_in": "r²SCAN", "starting_structure": "a calculated one from the Open Quantum Materials Database"}, "ground_state": {"method": "r²SCAN", "program": "our DFT code", "energy_above_hull_meV_per_atom": 16, "magnetic_order": "none"}, "run_times": {"this_property": ["Our DFT code, r²SCAN single point with Bader charges (15 atoms, 500 k-points): 31 s on 4 vCPUs (AMD EPYC)."]}}